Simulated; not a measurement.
{"formula": "NiTi3Sn2(PO4)6", "space_group": "R3", "property": "Bader charges", "method": {"name": "r²SCAN+U (U = 2.4 eV on Ni and 1.4 eV on Ti), with Bader's analysis of the density", "program": "our DFT code", "known_error": "In our tests on over 100 crystals, our DFT code's and VASP's mean charges of an element differed by 0.01 e in the median, and by about 0.3 e at most, in perchlorates, where our DFT code's match a calculation with all the electrons."}, "notes": ["Sites are numbered by element in the order of the structure's list, and are given only where an element's atoms differ by 0.05 e or more.", "A Bader charge is not an oxidation state: in a salt it's usually smaller, and in an alloy it also counts how the atoms share the space.", "Our own script averages the atoms' charges, and gives any maximum of the density on a bond between two like atoms of a non-metal or metalloid to those atoms.", "The values leave out spin–orbit coupling.", "The remaining notes are on the crystal's structure and ground state.", "In our tests on oxides of divalent Mn or Ni, the gap in r²SCAN with a U was mostly too narrow, by up to 1.8 eV.", "r²SCAN+U can choose the wrong magnetic order, or give one to a crystal that really has none."], "caution": "The crystal's structure or ground state is in some doubt; see the notes after the results.", "structure": {"cell": {"a": 8.331, "c": 23.293}, "sites": [["Ni", "3a", 0, 0, 0.0078], ["Ti", "3a", 0, 0, 0.1949], ["Ti", "3a", 0, 0, 0.4967], ["Ti", "3a", 0, 0, 0.7035], ["Sn", "3a", 0, 0, 0.3338], ["Sn", "3a", 0, 0, 0.877], ["P", "9b", 0.0036, 0.29, 0.0984], ["P", "9b", 0.0523, 0.6715, 0.2675], ["O", "9b", -0.006, 0.8069, 0.5449], ["O", "9b", 0.0644, 0.213, 0.7492], ["O", "9b", -0.0112, 0.8181, 0.2607], ["O", "9b", 0.0887, 0.235, 0.051], ["O", "9b", 0.1788, 0.7281, 0.3195], ["O", "9b", 0.1619, 0.4619, 0.8211], ["O", "9b", 0.1345, 0.4921, 0.1155], ["O", "9b", 0.1883, 0.733, 0.6088]], "relaxed_in": "r²SCAN+U (U = 2.4 eV on Ni and 1.4 eV on Ti)", "starting_structure": "a calculated one from the Materials Project"}, "values": {"mean_charges_e": {"Ni": 1.45, "Ti": 2.5, "Sn": 1.54, "P": 3.9, "O": -1.48}, "charges_of_unlike_sites_e": {"Ti1": 2.46, "Ti2": 2.52, "Ti3": 2.52, "Sn1": 1.57, "Sn2": 1.52, "O1": -1.49, "O2": -1.45, "O3": -1.51, "O4": -1.51, "O5": -1.5, "O6": -1.4, "O7": -1.46, "O8": -1.5}, "mean_basin_volumes_Å3": {"Ni": 9.1, "Ti": 6.8, "Sn": 24.1, "P": 2.8, "O": 15.5}}, "ground_state": {"method": "r²SCAN+U", "program": "our DFT code", "energy_above_hull_meV_per_atom": 4, "magnetic_order": "ferromagnetic", "kind_of_order_is_decided_in_this_method": false}, "notes_on_the_results": {"notes": ["The remaining notes are on the crystal's structure and ground state.", "The crystal's relaxation moved far from the starting structure.", "The lowest calculated mixture of competing phases rests on the fitted energy of Ni, with which that metal's compounds are usually off by 0.1 eV for each of its atoms, and seldom by over 0.3. Alloys and other metal-rich compounds of Ni are left out in r²SCAN+U, and one of them might lower the mixture.", "The magnetic order is undecided, since the lowest states are too close to rank with confidence. The spins lie 8.3 Å or more apart and hardly couple, so they would be paramagnetic at all but the lowest temperatures."]}, "run_times": {"this_property": ["Our DFT code, r²SCAN+U single point with Bader charges (36 atoms, 128 k-points, spin-polarised): 2.1 min on 16 vCPUs (AMD EPYC)."]}}